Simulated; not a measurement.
{"material": "amorphous Hf₇₄Si₂₆ oxide", "family": "optical oxide films and glasses", "design": {"base": "Hf", "second": "Si", "second_percent": 26, "third": null, "third_percent": 0, "fourth": null, "fourth_percent": 0}, "nominal_atomic_percent": {"Hf": 24.67, "O": 66.67, "Si": 8.67}, "method": "One cell of this glass, which learned potentials quenched from the melt and DFT then relaxed. One cell's values scatter about the glass's. Springs kept the hot anions from pairing. So fast a quench leaves more disorder than a real glass has, and the composition may really crystallise or unmix. VASP then calculated the cells in r²SCAN+rVV10 at one k-point, without spin. A cell counts as relaxed if no force is over 0.15 eV/Å. A learned potential proposes how the ions follow a strain or a field, and directions in which it slides are pinned. That can leave one cell's modulus a fifth too high. The moduli are Voigt's averages, an upper bound. Neighbours are counted within 1.32 times the cation's usual distance to its three nearest anions, and their means are over the cations. The mean bond length averages each kind of bond's median. The formation energy is from the elements' crystals and molecules, whose runs had their own cutoff and k-meshes, with no correction. The electrons' responses are plain r²SCAN's. The spectrum is of independent electrons on a finer mesh, with the empty bands raised by HSE06's shift. Tauc's line is fitted where α is 30,000 to 200,000 per cm, and no gap is given where it ends well below the cells' lowest transitions. The index is at 633 nm, from ε∞ in a finite field, with that spectrum's dispersion.", "check_against_measurements": {"summary": "Against measurements on dense films and bulk glasses of oxides and oxynitrides, this method's mean error, and its root-mean-square error in a change, were: density 1% low and 5% (45 cases); Young's modulus 18% low and 21% (29 cases); index 1% high and 3% (34 cases); dielectric constant κ 3% low and 37% (76 cases); Tauc gap 13% low and 23% (31 cases, and 1 with no value). Over amorphous materials of all sorts, they were 1% high and 2% for 50 bond lengths, and 1% high and 13% for 53 coordination numbers. No formation energy or thermal conductivity was compared.", "properties": {"density": {"bar": "met", "least_change_taken_as_resolved": "12%"}, "Young's modulus": {"bar": "missed, with an error in a change of 21% (23% among films), against a bar of 11% and 64% for predicting no change", "least_change_taken_as_resolved": "26%"}, "refractive index": {"bar": "missed, with an error in a change of 4.1% among films, against a bar of 3.5% and 19% for predicting no change", "least_change_taken_as_resolved": "7%"}, "dielectric constant κ": {"bar": "missed, with an error in a change of 37% (45% among films), against a bar of 15% and 90% for predicting no change", "least_change_taken_as_resolved": "57%"}, "Tauc gap": {"bar": "missed, with an error in a change of 23%, against a bar of 9% and 39% for predicting no change", "least_change_taken_as_resolved": "26%"}, "mean bond length": {"bar": "missed, with an error in a change of 2.7% among films, against a bar of 2% and 22% for predicting no change", "least_change_taken_as_resolved": "4%"}, "mean coordination number": {"bar": "missed, with an error in a change of 13% (15% among films), against a bar of 10% and 69% for predicting no change", "least_change_taken_as_resolved": "17%"}}}, "atoms_in_the_cell": {"Hf": 25, "O": 68, "Si": 9}, "density_g_per_cm3": 7.486, "youngs_modulus_gpa": 127.082, "mean_coordination": 5.735, "mean_bond_length_angstrom": 2.012, "formation_energy_ev_per_atom": -3.511, "static_dielectric_constant": 15.239, "refractive_index": 1.936, "tauc_gap_ev": 5.653, "bulk_modulus_gpa": 94.381, "shear_modulus_gpa": 49.813, "electronic_dielectric_constant": 3.653, "hse06_gap_between_levels_at_gamma_ev": 5.664, "failures": [], "structure_from_the_learned_potential": {"cubic_cell_side_angstrom": 10.913, "positions_angstrom": {"Hf": [[4.875, 8.967, 5.099], [3.96, 2.056, 10.439], [0.004, 5.699, 5.355], [1.849, 10.316, 0.007], [8.131, 5.543, 9.941], [1.899, 8.265, 3.292], [3.484, 0.227, 2.939], [8.089, 8.18, 4.502], [6.461, 1.557, 4.449], [3.191, 6.386, 5.923], [5.875, 10.822, 7.837], [8.991, 0.986, 6.866], [9.934, 6.391, 1.732], [2.765, 0.351, 7.557], [2.441, 2.991, 5.01], [6.739, 7.252, 7.345], [4.635, 4.025, 3.219], [2.405, 6.126, 0.049], [6.578, 10.078, 2.205], [4.924, 7.411, 2.104], [10.013, 2.565, 3.988], [10.36, 10.126, 2.192], [7.599, 5.094, 3.903], [7.417, 8.524, 10.18], [9.485, 2.834, 1.027]], "O": [[4.448, 5.936, 0.425], [1.802, 7.967, 10.271], [4.727, 3.789, 9.717], [7.665, 10.37, 0.327], [4.912, 7.269, 6.513], [5.646, 1.004, 10.848], [6.354, 8.202, 0.898], [4.564, 9.657, 1.932], [2.309, 9.763, 8.903], [8.51, 9.538, 2.982], [8.561, 7.991, 8.195], [4.298, 10.208, 6.676], [3.025, 9.666, 4.262], [8.405, 1.888, 4.966], [0.541, 3.654, 4.964], [4.421, 1.021, 8.669], [0.014, 8.057, 2.149], [2.748, 2.096, 6.65], [5.774, 5.669, 2.875], [10.547, 0.888, 8.245], [7.98, 2.176, 0.008], [2.898, 7.388, 1.737], [0.896, 3.188, 8.346], [10.308, 5.156, 7.537], [8.678, 3.688, 2.842], [1.805, 1.116, 4.099], [1.001, 5.571, 1.367], [0.291, 9.79, 4.069], [10.442, 5.66, 3.526], [8.849, 7.207, 10.881], [6.837, 4.765, 0.212], [10.592, 1.112, 5.445], [8.839, 2.888, 7.605], [7.773, 5.274, 7.843], [1.786, 9.972, 2.037], [8.292, 6.772, 2.926], [1.416, 5.614, 9.29], [7.284, 6.465, 5.391], [1.729, 5.059, 6.684], [1.501, 10.374, 6.329], [6.221, 8.388, 3.536], [6.285, 3.591, 4.359], [4.203, 2.08, 3.852], [10.745, 2.289, 10.567], [2.414, 3.833, 0.334], [9.518, 4.776, 0.368], [5.377, 10.717, 4.098], [6.615, 6.777, 9.408], [1.976, 1.203, 9.538], [6.831, 0.807, 6.376], [6.163, 9.035, 8.641], [4.873, 3.406, 1.29], [2.604, 7.428, 7.597], [3.779, 4.589, 5.123], [6.847, 8.917, 5.995], [0.331, 3.163, 2.201], [1.487, 7.001, 4.897], [6.938, 1.064, 2.615], [9.872, 1.153, 2.477], [3.866, 7.376, 4.119], [2.59, 4.093, 2.966], [9.749, 7.499, 5.84], [8.996, 4.521, 5.47], [9.327, 9.906, 6.595], [0.196, 8.334, 8.067], [7.535, 0.562, 8.891], [10.878, 10.363, 0.245], [3.057, 0.897, 0.971]], "Si": [[0.861, 0.074, 5.017], [5.26, 4.521, 0.132], [9.761, 8.486, 7.202], [0.934, 4.735, 8.073], [1.718, 8.255, 8.618], [1.569, 4.025, 1.707], [8.879, 4.364, 7.088], [7.213, 0.873, 10.468], [0.462, 1.874, 9.181]]}}, "structure_relaxed_by_dft": {"cubic_cell_side_angstrom": 10.878, "positions_angstrom": {"Hf": [[4.833, 8.928, 5.051], [4.059, 1.96, 10.399], [10.82, 5.651, 5.342], [1.856, 10.267, 0.004], [8.116, 5.509, 9.901], [1.881, 8.241, 3.259], [3.482, 0.249, 2.934], [8.05, 8.212, 4.513], [6.451, 1.584, 4.425], [3.135, 6.364, 5.873], [5.894, 10.677, 7.729], [8.989, 0.973, 6.815], [9.852, 6.413, 1.704], [2.779, 0.354, 7.539], [2.454, 2.976, 5.0], [6.666, 7.19, 7.334], [4.656, 4.054, 3.234], [2.384, 6.123, 0.1], [6.565, 10.079, 2.178], [4.936, 7.414, 2.061], [9.985, 2.582, 3.962], [10.312, 10.106, 2.165], [7.672, 5.13, 3.853], [7.419, 8.529, 10.099], [9.42, 2.805, 1.017]], "O": [[4.445, 5.914, 0.401], [1.801, 7.982, 10.266], [4.751, 3.722, 9.691], [7.803, 10.325, 0.389], [4.879, 7.208, 6.432], [5.719, 0.875, 10.858], [6.329, 8.253, 0.853], [4.534, 9.62, 1.942], [2.301, 9.737, 8.863], [8.468, 9.576, 3.021], [8.512, 7.948, 8.148], [4.27, 10.168, 6.619], [2.999, 9.641, 4.246], [8.399, 1.839, 4.932], [0.563, 3.668, 4.931], [4.494, 0.933, 8.645], [10.873, 8.043, 2.172], [2.739, 2.117, 6.673], [5.778, 5.683, 2.844], [10.564, 0.893, 8.203], [7.994, 2.172, 10.722], [2.903, 7.394, 1.703], [0.886, 3.224, 8.391], [10.215, 5.128, 7.534], [8.589, 3.602, 2.799], [1.816, 1.126, 4.083], [0.974, 5.632, 1.49], [0.282, 9.774, 4.05], [10.089, 5.573, 3.561], [8.825, 7.197, 10.838], [6.839, 4.725, 0.233], [10.591, 1.143, 5.431], [8.773, 2.83, 7.647], [7.68, 5.221, 7.815], [1.765, 9.97, 2.028], [8.203, 6.863, 2.848], [1.33, 5.697, 9.291], [7.311, 6.475, 5.368], [1.675, 5.088, 6.696], [1.507, 10.344, 6.317], [6.191, 8.381, 3.525], [6.312, 3.625, 4.336], [4.215, 2.094, 3.872], [10.761, 2.223, 10.593], [2.369, 3.947, 0.358], [9.505, 4.76, 0.371], [5.367, 10.703, 4.077], [6.614, 6.737, 9.414], [2.027, 1.21, 9.502], [6.826, 0.84, 6.358], [6.08, 8.896, 8.589], [4.859, 3.377, 1.303], [2.582, 7.427, 7.548], [3.772, 4.577, 5.129], [6.775, 8.926, 6.018], [0.296, 3.199, 2.209], [1.428, 6.887, 4.773], [6.918, 1.109, 2.577], [9.859, 1.164, 2.445], [3.809, 7.351, 4.078], [2.593, 4.068, 2.983], [9.738, 7.464, 5.821], [8.935, 4.422, 5.48], [9.28, 9.854, 6.52], [0.172, 8.322, 8.072], [7.565, 0.311, 8.872], [10.845, 10.302, 0.215], [3.094, 0.9, 0.972]], "Si": [[0.872, 0.077, 5.001], [5.254, 4.487, 0.145], [9.726, 8.448, 7.171], [0.891, 4.767, 8.089], [1.703, 8.227, 8.603], [1.541, 4.068, 1.748], [8.797, 4.297, 7.092], [7.285, 0.791, 10.417], [0.494, 1.867, 9.18]]}}, "run_times": ["melt and quench on the learned potential PET-MAD-S 1.6, 6 runs (99 to 102 atoms): 3,770 to 7,107 s each on 4 vCPUs (AMD EPYC, Intel Xeon).", "r²SCAN+rVV10 relaxation in VASP, 6 runs (99 to 102 atoms): 357 to 834 s each on 16 vCPUs (AMD EPYC, Intel Xeon).", "r²SCAN response to a field in VASP, 4 runs (99 to 102 atoms): 1,188 to 1,568 s each on 16 vCPUs (AMD EPYC, Intel Xeon).", "r²SCAN+rVV10 force constants in VASP, 4 runs (99 to 102 atoms): 499 to 598 s each on 16 vCPUs (AMD EPYC, Intel Xeon).", "r²SCAN+rVV10 elastic constants in VASP, 6 runs (99 to 102 atoms): 722 to 1,341 s each on 16 vCPUs (AMD EPYC, Intel Xeon).", "HSE06 levels in VASP, 4 runs (99 to 102 atoms): 224 to 333 s each on 16 vCPUs (AMD EPYC, Intel Xeon).", "r²SCAN optical spectrum in VASP, 4 runs (99 to 102 atoms): 424 to 1,072 s each on 16 vCPUs (AMD EPYC, Intel Xeon)."]}